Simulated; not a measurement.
{"formula": "Ga2Se2S", "space_group": "Cc", "property": "dielectric response", "method": {"name": "r²SCAN perturbation theory, at 0 K", "program": "dft", "known_error": "In our tests against measurements, in r²SCAN, electronic permittivities of main-group and closed-shell compounds were typically 4% too high (65 crystals), and static ones under 20 were 4% off (85, mostly measured at room temperature)."}, "notes": ["The indices and the reflectance, at normal incidence, hold well below the gap and above the vibrations, and the polarisability is by Clausius and Mossotti's relation. A single permittivity is a mean over directions, and the single index and the reflectance follow from the mean electronic permittivity. The principal indices are listed lowest first, and the birefringence is their spread.", "Tensors have x along a and y in the plane of a and b, and a Born tensor is that of the atom at its site's listed position, with a row for each direction of the field. An element's sites are numbered in the structure's order.", "The listed frequencies are harmonic, at Γ and transverse, with each degenerate set given once. Stability away from Γ wasn't calculated.", "The static permittivity is for a cell that keeps its shape, so it leaves out any part from a piezoelectric strain.", "The remaining notes are on the crystal's structure and ground state.", "The gap in r²SCAN is typically 20 to 30% too narrow, by our tests."], "caution": "Some of these results are doubtful; see the notes after them.", "structure": {"cell": {"a": 11.625, "b": 6.636, "c": 7.375, "beta": 120.89}, "sites": [["Ga", "4a", 0, 0.0615, 0], ["Ga", "4a", 0.1574, 0.3972, 0.4925], ["Se", "4a", 0.0217, 0.4161, 0.1071], ["Se", "4a", 0.3595, 0.3997, 0.1147], ["S", "4a", 0.1965, 0.0894, 0.6265]], "relaxed_in": "r²SCAN", "starting_structure": "a calculated one from the Open Quantum Materials Database"}, "values": {"static_permittivity": 10.1, "electronic_permittivity": 6.21, "ionic_permittivity": 3.88, "refractive_index": 2.49, "principal_refractive_indices": [2.446, 2.483, 2.546], "birefringence": 0.1, "reflectance_below_the_gap": 0.183, "electronic_polarisability_Å3_per_formula_unit": 18.5, "static_permittivity_tensor": [[9.25, 0, -1.77], [0, 9.07, 0], [-1.77, 0, 12.0]], "electronic_permittivity_tensor": [[6.06, 0, -0.18], [0, 6.16, 0], [-0.18, 0, 6.4]], "born_charges_e": [{"site": "Ga1", "mean": 2.65, "tensor": [[2.54, 0.48, 0.03], [-0.66, 2.67, 0.31], [-0.33, 0.17, 2.74]]}, {"site": "Ga2", "mean": 2.64, "tensor": [[2.59, 0.6, -0.43], [-0.52, 2.53, 0.18], [0.03, 0.5, 2.79]]}, {"site": "Se1", "mean": -1.77, "tensor": [[-1.29, -0.59, 0.54], [-0.51, -1.92, -0.18], [0.4, -0.18, -2.1]]}, {"site": "Se2", "mean": -1.71, "tensor": [[-2.12, 0.09, 0.02], [0.05, -0.91, 0.43], [0.08, 0.47, -2.11]]}, {"site": "S", "mean": -1.8, "tensor": [[-1.72, -0.67, -0.16], [-0.61, -2.38, 0.08], [-0.19, -0.02, -1.32]]}], "infrared_active_frequencies_cm-1": [60, 64, 83, 84, 91, 95, 107, 121, 122, 132, 138, 171, 208, 209, 214, 216, 217, 219, 219, 231, 233, 233, 237, 363, 368, 390, 391], "permittivity_that_each_adds": [0.13, 0.01, 0.09, 0.5, 0.03, 0.41, 0.0, 0.0, 0.16, 0.01, 0.15, 0.14, 0.01, 0.62, 0.03, 0.17, 0.35, 0.0, 0.01, 0.19, 0.39, 0.02, 0.02, 0.0, 0.09, 0.08, 0.24], "other_optical_frequencies_cm-1": [], "highest_polar_longitudinal_frequency_cm-1": 415}, "ground_state": {"method": "r²SCAN", "program": "dft", "energy_above_hull_meV_per_atom": 4, "magnetic_order": "none"}, "notes_on_the_results": {"notes": ["The k-mesh may be coarse for the vibrations. It wasn't refined further, since a small error in their forces would change the static permittivity by under 4%.", "Of the 3.88 that the ions add to the mean permittivity, 0.62 comes from the vibration at 209 cm⁻¹ (kinetic energy 52% Se and 47% Ga), 0.50 from that at 84 cm⁻¹ (41% S, 34% Ga and 26% Se) and 0.41 from that at 95 cm⁻¹ (40% Se, 32% Ga and 28% S). The lowest vibration that adds 0.1 or more is at 60 cm⁻¹ (46% Ga, 38% Se and 16% S), and adds 0.13. The polar vibrations' mean frequency, weighted by what each adds and taken over inverse squares, is 128 cm⁻¹.", "The lowest optical vibration's kinetic energy is 46% Ga, 38% Se and 16% S, and the highest one's 77% S and 22% Ga."]}, "run_times": {"this_property": ["r²SCAN DFPT Γ-point phonons, permittivity and Born charges with their ground state (10 atoms, 4×4×4 k-mesh, further k-points of its own for the field's response): 99 s on 16 vCPUs (Intel Xeon)."]}}